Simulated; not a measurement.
{"formula": "InGeSe", "space_group": "R-3m", "property": "point defect", "of": {"defect": "F on Se's site"}, "method": {"name": "HSE06 supercell at one k-point, with the atoms held where r²SCAN+rVV10 left them after a search in PBEsol, and corrected for its size", "program": "VASP 6.6.1, with our DFT code for the band gap and the permittivities, and pydefect 0.10.1 for the correction", "known_error": "Twenty donors' levels were 0.13 eV from measured ones on average, but the eight deeper than 0.1 eV were 0.3 off and the worst 1.2."}, "notes": ["Charges from +1 to −1 were calculated, in a supercell of 48 atoms whose images lie 10.6 Å apart. There, at one mean-value k-point, away from Γ, VASP relaxed eleven defect structures with PBEsol, and then, with r²SCAN+rVV10, the best at each charge that the defect held. A relaxation stops, often at its first step in the second functional, once it is predicted to gain under 4 meV more in the first or 8 meV in the second, and that gain is counted. One that runs out of steps may have up to 50 meV left. The size correction (after Kumagai and Oba) uses a static permittivity of 8.6 to 12.0 by axis, from our DFT code's perturbation theory with r²SCAN. That functional gives this crystal a direct gap of only 0.43 eV, so the permittivity is a rough one, from a coarse k-mesh that avoids the points of high symmetry.", "Only the nearest neighbours are listed, so longer bonds may be left out."], "caution": "Some of these results are doubtful; see the notes after them.", "structure": {"cell": {"a": 4.016, "c": 35.146}, "sites": [["In", "6c", 0, 0, 0.2529], ["Ge", "6c", 0, 0, 0.1784], ["Se", "6c", 0, 0, 0.3779]], "relaxed_in": "r²SCAN+rVV10", "starting_structure": "a calculated one from the Alexandria database"}, "values": {"host_band_gap_eV": 0.75, "stable_charges": [1, -1], "further_charges_may_be_stable": true, "transition_levels": [{"charges": "+1/-1", "above_valence_band_eV": 0.69, "below_conduction_band_eV": 0.06}]}, "ground_state": {"method": "r²SCAN+rVV10", "program": "our DFT code", "energy_above_hull_meV_per_atom": 6, "magnetic_order": "none"}, "notes_on_the_results": {"notes": ["VASP then ran HSE06 on three of the defect's structures and on the perfect cell, with the atoms held. Those are the states that were stable in r²SCAN or might become so, and the hybrid hasn't tested any other charge. The valence-band top is the perfect cell's highest level, moved by r²SCAN's step from its k-point to the true top, and the gap of 0.7 eV is HSE06's by our DFT code.", "As the Fermi level rises through the gap, the defect's charge goes from +1 to −1. (+1/−1) lies 0.69 eV above the valence-band top and 0.06 eV below the conduction-band bottom. It takes more than one electron at once, but there the charge 0 lies 0.05 eV higher by a hydrogen-like estimate, so near that a negative U isn't shown.", "Counting from the valence-band top, the study from r²SCAN+rVV10's energies, in the same gap, has (+1/−1) at 0.56 eV.", "At a charge of +1, it has 3 In at 2.33 to 2.37 Å, where Se had 3 In at 2.64 Å, and lies 0.9 Å off the site. At a charge of −1, it has 2 In at 2.11 to 2.26 Å, where Se had 3 In at 2.64 Å (of which 1 In is now 3.05 Å away), and lies 1.0 Å off the site.", "The level (+1/−1) lies so near the conduction-band bottom that the charge −1 may not be stable.", "The remaining notes are on the crystal's structure and ground state.", "In r²SCAN+rVV10, a gap as narrow as this crystal's is often half the real one, or less."]}, "run_times": {"this_property": ["Our DFT code, r²SCAN single point, 2 runs (6 atoms): 4 s (100 k-points) and 13 s (338 k-points) on 4 vCPUs.", "Our DFT code, r²SCAN single point with band energies, 3 runs (6 atoms): from 6 s (98 k-points, bands at 4 k-points) to 8 s (169 k-points, bands at 88 k-points) on 4 vCPUs, summing to 21 s.", "Our DFT code, HSE06 single point (6 atoms, 98 k-points): 21 s on 16 vCPUs (AMD EPYC).", "Our DFT code, r²SCAN DFPT permittivity and Born charges with their ground state (6 atoms, 64 k-points): 5.1 min on 4 vCPUs (AMD EPYC).", "Our DFT code, r²SCAN DFPT Γ-point phonons with their ground state (6 atoms, 64 k-points): 9.5 min on 4 vCPUs (AMD EPYC).", "pydefect, finite-size charge corrections, 12 runs: 2 to 3 s each on 4 vCPUs (Intel Xeon), summing to 28 s.", "Its runs, timed or not, include those on the perfect crystal, and the semilocal search for the defect's structures."]}}